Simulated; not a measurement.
{"formula": "HfC", "space_group": "Fm-3m", "property": "the elastic constants, and the bulk, shear and Young's moduli, in a hybrid", "method": {"name": "small strains in a hybrid, starting from the crystal as relaxed in r²SCAN0", "program": "dft", "run_in": "r²SCAN0", "as_run": ["The DFT code strained the relaxed crystal in r²SCAN0. Its stresses are corrected for a coarse k-mesh by runs of r²SCAN. r²SCAN has next to no gap there, so that correction is rough. With unscreened exchange a metal's shear constants may be further off."], "in_general": "The crystal is strained slightly along each independent direction, in the hybrid that relaxed it and its own magnetic order. Each cell's atoms are relaxed on a coarse k-mesh, and r²SCAN's change of stress on a fine one corrects for that, except in a magnetic or correlated insulator, or where a strain nearly closes r²SCAN's gap. The moduli are Hill's means at 0 K. The DFT code relaxes the crystal and each strained cell's atoms, and gives the stresses. Our own scripts combine them and fit the constants."}, "caution": "Some of these results are doubtful; see the notes after them.", "values": {"bulk_modulus_in_GPa": 253, "shear_modulus_in_GPa": 210, "Young's_modulus_in_GPa": 494}, "structure": {"cell": {"a": 4.639}, "sites": [["Hf", "4a", 0, 0, 0], ["C", "4b", 0.5, 0.5, 0.5]], "relaxed_in": "r²SCAN0", "starting_structure": "a calculated one from the Materials Project"}, "notes_on_the_results": {"notes": ["The DFT code strained the relaxed crystal in r²SCAN0. Its stresses are corrected for a coarse k-mesh by runs of r²SCAN. r²SCAN has next to no gap there, so that correction is rough. With unscreened exchange a metal's shear constants may be further off.", "Elastic constants in GPa (atoms relaxed under strains of about 2%): C₁₁ = 541, C₁₂ = 109, C₄₄ = 207.", "A polycrystal, by Hill's mean: bulk modulus 253 GPa, shear modulus 210 GPa, Young's modulus 494 GPa, Poisson's ratio 0.17.", "With 2,744 k-points on the coarse mesh in place of 1,728, the bulk and shear moduli are 254 and 212 GPa, and single strains' stiffnesses move by up to 1%.", "Held at the hybrid's lattice and not its own, and with its atoms relaxed, r²SCAN gives a bulk modulus of 247 GPa and a shear modulus of 196 GPa."], "on_the_method": {"caveats": ["With 2,744 k-points on the coarse mesh in place of 1,728, the bulk and shear moduli are 254 and 212 GPa, and single strains' stiffnesses move by up to 1%."]}}, "run_times": {"this_calculation": ["r²SCAN relaxation in a fixed cell for the elastic constants (2 atoms, 25×25×25 k-mesh, 1 step): 5 s on 4 vCPUs (AMD EPYC).", "r²SCAN relaxation in a fixed cell for the elastic constants, 2 runs (2 atoms, 25×25×25 k-mesh, 1 step): 10 to 17 s each on 16 vCPUs.", "r²SCAN0 relaxation in a fixed cell for the elastic constants, 2 runs (2 atoms, 12×12×12 k-mesh, 1 step): 1.7 to 1.9 min each on 16 vCPUs (AMD EPYC).", "r²SCAN single point for the elastic constants, 6 runs (2 atoms): from 2 s (12×12×12 k-mesh) to 14 s (25×25×25 k-mesh) on 4 vCPUs, summing to 41 s.", "r²SCAN0 single point for the elastic constants, 2 runs (2 atoms, 14×14×14 k-mesh): 3.1 to 5.5 min each on 16 vCPUs (Intel Xeon).", "Together these used 3.4 vCPU-hours."]}}